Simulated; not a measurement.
{"formula": "KAg2(SeO3)2", "space_group": "P-1", "property": "Bader charges", "method": {"name": "r²SCAN, with Bader's analysis of the density", "program": "our DFT code", "known_error": "In our tests on over 100 crystals, our DFT code's and VASP's mean charges of an element differed by 0.01 e in the median, and by about 0.3 e at most, in perchlorates, where our DFT code's match a calculation with all the electrons."}, "notes": ["Sites are numbered by element in the order of the structure's list, and are given only where an element's atoms differ by 0.05 e or more.", "A Bader charge is not an oxidation state: in a salt it's usually smaller, and in an alloy it also counts how the atoms share the space.", "Our own script averages the atoms' charges, and gives any maximum of the density on a bond between two like atoms of a non-metal or metalloid to those atoms.", "The remaining notes are on the crystal's structure and ground state.", "r²SCAN can choose the wrong magnetic order, or give one to a crystal that really has none."], "caution": "The crystal's structure or ground state is in some doubt; see the notes after the results.", "values": {"mean_charges_e": {"K": 0.87, "Ag": 0.85, "Se": 2.01, "O": -1.1}, "charges_of_unlike_sites_e": {"O1": -1.15, "O2": -1.07, "O3": -1.09}, "mean_basin_volumes_Å3": {"K": 18.7, "Ag": 18.3, "Se": 16.0, "O": 14.7}}, "structure": {"cell": {"a": 5.215, "b": 6.126, "c": 6.568, "alpha": 69.05, "beta": 69.41, "gamma": 67.46}, "sites": [["K", "1a", 0, 0, 0], ["Ag", "2i", 0.4604, 0.3, 0.7654], ["Se", "2i", 0.2337, 0.2668, 0.3608], ["O", "2i", 0.0776, 0.5525, 0.2307], ["O", "2i", 0.3957, 0.1274, 0.1397], ["O", "2i", 0.4716, 0.699, 0.6039]], "relaxed_in": "r²SCAN", "starting_structure": "a calculated one from the Alexandria database"}, "ground_state": {"method": "r²SCAN", "program": "our DFT code", "energy_above_hull_meV_per_atom": 64, "magnetic_order": "antiferromagnetic"}, "notes_on_the_results": {"notes": ["The remaining notes are on the crystal's structure and ground state.", "In r²SCAN, a gap as narrow as this crystal's is often half the real one, or less."]}, "run_times": {"this_property": ["Our DFT code, r²SCAN single point with Bader charges (22 atoms, 126 k-points, spin-polarised): 65 s on 16 vCPUs (Intel Xeon)."]}}